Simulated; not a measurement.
{"formula": "K2SrPuO4", "space_group": "P2/m", "property": "band gap", "method": {"name": "HSE06, without phonons or spin–orbit coupling", "program": "dft", "known_error": "We have no test on such magnets, and in our tests on four magnetic dioxides of actinides HSE06 missed the measured gap by 0.3 eV on average."}, "notes": ["Whether the gap is direct is judged in the zone of the magnetic cell, which is twice as large as the crystal's primitive cell and folds its bands.", "Spin–orbit coupling, which is left out, splits a partly filled f shell, and may change this gap markedly.", "The remaining notes are on the crystal's structure and ground state.", "A partly filled 5f shell has several states in r²SCAN, and a calculation can end in one that is up to 0.1 eV per atom above the lowest, with another gap and another ranking of the magnetic orders.", "r²SCAN puts the filled 5f levels of plutonium too high and the empty ones too low, so the real gap may be much wider than r²SCAN's, as it was by 1.5 to 2 eV in our tests of three dioxides.", "r²SCAN can choose the wrong magnetic order, or give one to a crystal that really has none."], "caution": "The crystal's structure or ground state is in some doubt; see the notes after the results.", "values": {"band_gap_eV": 3.36, "gap_type": "indirect", "least_direct_gap_eV": 3.47, "band_gap_with_spin_orbit_eV": null}, "structure": {"cell": {"a": 6.255, "b": 3.603, "c": 6.529, "beta": 108.89}, "sites": [["K", "1a", 0, 0, 0], ["K", "1e", 0.5, 0.5, 0], ["Sr", "1f", 0, 0.5, 0.5], ["Pu", "1g", 0.5, 0, 0.5], ["O", "2m", 0.2703, 0, 0.6884], ["O", "2n", 0.2903, 0.5, 0.3072]], "relaxed_in": "r²SCAN", "starting_structure": "a calculated one from the Alexandria database"}, "ground_state": {"method": "r²SCAN", "program": "dft", "energy_above_hull_meV_per_atom": 0, "band_gap_eV": 1.39, "band_gap_with_spin_orbit_eV": 1.17, "magnetic_order": "antiferromagnetic"}, "notes_on_the_results": {"notes": ["HSE06 with spin–orbit coupling isn't set up here for magnets. The change that the coupling makes in r²SCAN would leave a gap of 3.14 eV, but what it does to this partly filled shell there needn't hold in HSE06.", "The remaining notes are on the crystal's structure and ground state.", "The ground state's moments on plutonium are the spins alone, without the orbital moments that spin–orbit coupling brings. The real moments on plutonium, and their order, may be quite different, or they may vanish."]}, "run_times": {"this_property": ["HSE06 single point with band energies, 2 runs (16 atoms, 3×3×3 k-mesh, spin-polarised): 2.8 min (bands at 5 k-points) and 4.2 min (bands at 6 k-points) on 16 vCPUs (AMD EPYC).", "PBEsol+U single point, 2 runs (16 atoms, 2×2×2 k-mesh, spin-polarised): 9 to 13 s each on 4 vCPUs (Intel Xeon).", "PBEsol+U search for the lowest filling of the orbitals (16 atoms, 2×2×2 k-mesh, spin-polarised, light settings): 66 s on 4 vCPUs (Intel Xeon).", "Together these used 2.0 vCPU-hours."]}}